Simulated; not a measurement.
{"formula": "SrCu2Ag3", "space_group": "P6/mmm", "property": "orbital make-up of the electronic states", "method": {"name": "r²SCAN, with Löwdin's projections of the states", "program": "our DFT code", "known_error": "In our tests on 61 crystals, our DFT code and VASP agreed within 0.05 eV on a centre and 1 point on a share nine times in ten, but another choice of orbitals often changes a share by 10 to 60% of itself, and typically moves a centre by 0.1 eV, or by 0.3 for an early metal's d and 0.7 for a metal's p."}, "notes": ["Our DFT code projects the states on free atoms' orbitals, made orthogonal by Löwdin's method, and our own script averages over energy, so counts and shares are approximate.", "A shell's centre is the mean energy of the middle 80% of its filled states, over all its element's atoms, and its marks are the means around their 10% and 90% points. Its count includes its share of the bonds, so a formally empty shell has one too.", "Energies are from the Fermi level, and states are counted down to −12 eV. A shell may have gaps between its marks, so its centre is a mean and needn't be a level. Weight in a distant band can pull a mark far out, and the centre too.", "Densities of states are of both spins, and are converged to about 5%, except beside narrow peaks and in dips. Those at the Fermi level are averaged over about 0.1 eV, so beside a steep edge they take in its tail.", "The empty d shell of Sr is projected on for the shares, and not for the counts.", "The d shell of Sr is wide enough to take in part of the neighbours' states, so its weight at the Fermi level can be too high."], "caution": "Some of these results are doubtful; see the notes after them.", "values": {"filled_shells": {"Cu 3d": {"electrons_per_atom": 9.9, "centre_eV": -2.67, "lower_mark_eV": -3.8, "upper_mark_eV": -2.2}, "Ag 4d": {"electrons_per_atom": 9.9, "centre_eV": -5.16, "lower_mark_eV": -6.2, "upper_mark_eV": -3.7}}, "states_at_the_fermi_level_per_eV_per_atom": 0.4, "mean_states_per_eV_per_atom_in_ranges_from_the_fermi_level": {"−1.5 to 0 eV": 0.28, "−0.3 to 0 eV": 0.36, "0 to 0.3 eV": 0.41, "0 to 1.5 eV": 0.44}, "shares_at_the_fermi_level_percent": {"Sr 4d": 27, "Ag 4d": 8, "Cu 3d": 6, "the rest": 59}, "states_at_the_fermi_level_per_eV_per_atom_of_its_element": {"Sr 4d": 0.64, "Cu 3d": 0.073, "Ag 4d": 0.067}}, "structure": {"cell": {"a": 5.638, "c": 4.208}, "sites": [["Sr", "1a", 0, 0, 0], ["Cu", "2c", "1/3", "2/3", 0], ["Ag", "3g", 0.5, 0, 0.5]], "relaxed_in": "r²SCAN", "starting_structure": "a calculated one from the Open Quantum Materials Database"}, "ground_state": {"method": "r²SCAN", "program": "our DFT code", "energy_above_hull_meV_per_atom": 73, "magnetic_order": "none"}, "notes_on_the_results": {"notes": ["Within 1.5 eV of the Fermi level the density of states, per eV and atom and averaged over about 0.1 eV, is highest (0.51) at +1.15 eV. Within 1.5 eV of the Fermi level it is lowest (0.24) at −0.75 eV.", "The rest of the states lies in shells that aren't named, such as most elements' outer s, or in no orbital, as between the atoms. At the Fermi level it is so large that the named shells are a poor description. Most metals' empty p shells aren't projected on, so their neighbours' counts and shares take in part of that weight."]}, "run_times": {"this_property": ["Our DFT code, r²SCAN single point with density of states, 2 runs (6 atoms, 441 k-points, 3,136-point k-mesh for the density of states): 30 to 33 s each on 4 vCPUs (AMD EPYC).", "Of these, the runs added for the analysis of the shells (methods run: r²SCAN) used 2.0 vCPU-minutes.", "Of these, the runs added for the analysis of the Fermi level (methods run: r²SCAN) used 2.2 vCPU-minutes.", "A calculation may also rest on runs that weren't added for it."]}}